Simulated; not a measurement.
{"formula": "RbGaUCl6", "space_group": "P-31c", "property": "magnetic ground state among collinear orders", "method": {"name": "r²SCAN+U (U = 1 eV on uranium)", "program": "dft", "known_error": "On oxides and halides of Ce and uranium we have tested it on only two measured magnets, which are too few to give its error."}, "notes": ["The moments are spins alone, and a site's is that within a sphere whose radius is about 0.4 of its atom's shortest bond.", "The values with spin–orbit coupling rest on a further run, with no atom moved and the spins started along c. All the others leave it out. A small change in an actinide's spin doesn't show that the coupling matters little.", "The moments on uranium are the spins alone, without the orbital moment, which opposes the spin and is usually as large or larger. The real moments on uranium, and their order, may be quite different, or they may vanish.", "This is the lowest state found from seven collinear starts.", "In our tests on UO₂, CeO₂ and CeF₃, the gap in r²SCAN+U was about 1 to 3 eV too narrow (against the measured gaps in Chen and Kaltsoyannis, J. Phys. Chem. C 126, 11426, 2022; Lukens et al., Chemical Science, 2023; and Itoh et al., Journal of Luminescence, 2009).", "With spin–orbit coupling a gap in r²SCAN+U is usually too narrow, so it needn't be nearer the real one than the gap without."], "caution": "Some of these results are doubtful; see the notes after them.", "structure": {"cell": {"a": 7.479, "c": 13.363}, "sites": [["Rb", "2b", 0, 0, 0], ["Ga", "2c", "1/3", "2/3", 0.25], ["U", "2d", "2/3", "1/3", 0.25], ["Cl", "12i", 0.0354, 0.387, 0.6366]], "relaxed_in": "r²SCAN+U (U = 1 eV on uranium)", "starting_structure": "a calculated one from the Alexandria database"}, "values": {"magnetic_order": "ferromagnetic", "kind_of_order_is_decided_in_this_method": false, "net_moment_μB_per_formula_unit": 2.0, "magnetisation_T": 0.072, "site_moments_μB": {"U": 1.89}, "with_spin_orbit": {"sizes_of_spin_moments_μB": {"U": 1.78}, "net_spin_moment_μB_per_formula_unit": 1.9}, "without_it_on_the_same_k_points": {"sizes_of_spin_moments_μB": {"U": 1.89}, "net_spin_moment_μB_per_formula_unit": 2.0}}, "ground_state": {"method": "r²SCAN+U", "program": "dft", "energy_above_hull_meV_per_atom": 121}, "notes_on_the_results": {"notes": ["The magnetic order is undecided, since the lowest states are too close to rank with confidence. One of them has opposed spins and no net moment, and the values are for another. The spins lie 7.5 Å or more apart and hardly couple, so they would be paramagnetic at all but the lowest temperatures.", "The electrons with a U may settle in several states, and this is the lowest that a search found in this cell."]}}